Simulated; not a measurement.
{"formula": "Cs2AcIO6", "space_group": "R-3m", "property": "refractive index and optical absorption", "method": {"name": "r²SCAN by independent particles, moved to HSE06's gap, without excitons, local fields, phonons or spin–orbit coupling", "program": "dft", "known_error": "In our tests on 54 crystals with direct gaps over 1.2 eV, it missed the refractive index measured below the gap by 3% on average, while Abbe numbers were about a quarter too high, and absorption near the edge was often only half the measured."}, "notes": ["If p, d or f levels of I form a band edge, spin–orbit coupling mixes them, which can brighten a weak or forbidden transition, though not one that parity forbids, and can shrink the spread between polarisations.", "The remaining notes are on the crystal's structure and ground state.", "The gap in r²SCAN is typically 20 to 30% too narrow, by our tests."], "caution": "The crystal's structure or ground state is in some doubt; see the notes after the results.", "values": {"refractive_index_at_long_wavelengths": 1.81, "electronic_permittivity": 3.26, "refractive_index_at_589_nm": 1.83, "refractive_index_at_589_nm_by_polarisation": {"across c": 1.82, "along c": 1.85}, "birefringence_at_long_wavelengths": 0.021, "birefringence_at_589_nm": 0.023, "abbe_number": 44, "onset_of_direct_absorption_at_1_per_μm_eV": 4.73, "onset_above_band_gap_eV": 0.68, "onset_of_direct_absorption_at_10_per_μm_eV": 5.1, "direct_absorption_at_589_nm_per_μm": 0, "efficiency_of_an_ideal_solar_cell_0.5_μm_thick_by_direct_absorption_percent": 0.0}, "structure": {"cell": {"a": 6.579, "c": 31.125}, "sites": [["Cs", "6c", 0, 0, 0.1323], ["Cs", "6c", 0, 0, 0.2641], ["Ac", "6c", 0, 0, 0.3962], ["I", "3a", 0, 0, 0], ["I", "3b", 0, 0, 0.5], ["O", "18h", 0.1328, 0.8672, 0.4632], ["O", "18h", 0.136, 0.864, 0.0348]], "relaxed_in": "r²SCAN", "starting_structure": "a calculated one from the Alexandria database"}, "ground_state": {"method": "r²SCAN", "program": "dft", "energy_above_hull_meV_per_atom": 28, "magnetic_order": "none"}, "notes_on_the_results": {"notes": ["Every transition is moved up by 1.08 eV, which makes the least direct gap 4.06 eV, as in HSE06. That is also its band gap.", "The transition across r²SCAN's least direct gap, at Γ, is forbidden or nearly so: its Kane energy 2|p|²/m is under 0.01 eV. The first transition at that point whose mean Kane energy is 1 eV or more lies 1.76 eV higher.", "Direct absorption that is under 1 per μm, but can still matter in a thick piece, begins at the least direct gap of 4.06 eV.", "Some polarisation reaches 1 per μm at 4.67 eV, and at 4.84 eV all of them do, a spread of 0.17 eV. By axis, it is first reached at 4.67 eV across c and 4.84 eV along c.", "Up to 11 eV, the mean ε₂, smoothed by 0.1 eV, has peaks of 0.47 at 5.1 eV, 2.0 at 6.0 eV and 7.4 at 10.3 eV.", "The onsets share the error of HSE06's gap. In our tests on crystals other than halides to which it gave 4 to 6 eV, HSE06 missed 14 measured band gaps by 0.4 eV on average, nearly always too narrow, and 28 edges of absorption by as much, either way.", "The remaining notes are on the crystal's structure and ground state.", "The crystal lies 28 meV per atom above another structure of this formula, one from our own calculations in space group Fm-3m."]}, "run_times": {"this_property": ["HSE06 single point with band energies (20 atoms, 36 k-points, bands at 2 k-points): 42 s on 32 vCPUs (Intel Xeon).", "r²SCAN single point with independent-particle optics, 2 runs (20 atoms, 49 k-points): 41 s (1 k-point for the optics, 60 empty bands) and 14 min (100 empty bands, k·p interpolation between the k-points) on 4 vCPUs (Intel Xeon).", "Together these used 80 vCPU-minutes."]}}